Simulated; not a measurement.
{"formula": "Fe(N2H5)2(SO4)2", "space_group": "P-1", "property": "lattice thermal conductivity", "of": {"temperature_K": 600}, "method": {"name": "the phonons' Boltzmann equation with three-phonon, four-phonon and isotope scattering but none by spins, and wave-like tunnelling between branches, on forces from r²SCAN+U+rVV10", "program": "The DFT code, phono3py 4.13 and FourPhonon 1.3, with our own scripts for the force constants", "known_error": "In our tests near 300 K, some in PBEsol, crystals that were too anharmonic for this method or had imaginary modes came out at 0.3 to 4 times the measured value."}, "notes": ["The forces are those of the antiferromagnetic state that was calculated, at 0 K. Heat that the spins carry is left out, and so is their scattering of phonons. That scattering would lower the lattice's part, above all where the spins are disordered. In our test at 300 K, MnF₂, MnO and MnTe, and NiO and Fe₂O₃ with a U, came out at 0.7 to 1.4 times their measured conductivities, but Cr₂O₃ at 3.4 times.", "An element's sites are numbered in the order in which the structure lists them.", "Wavevectors q are in the reciprocal axes of the conventional cell.", "The remaining notes are on the crystal's structure and ground state.", "In our tests on oxides, the gap in r²SCAN with a U missed measured ones by 0.5 eV on average, and was about as often too wide as too narrow.", "r²SCAN+U+rVV10 can choose the wrong magnetic order, or give one to a crystal that really has none."], "caution": "Some of these results are doubtful; see the notes after them.", "structure": {"cell": {"a": 5.353, "b": 5.735, "c": 7.339, "alpha": 93.1, "beta": 105.19, "gamma": 99.14}, "sites": [["Fe", "1a", 0, 0, 0], ["N", "2i", 0.0661, 0.8288, 0.2617], ["N", "2i", 0.2573, 0.6737, 0.2873], ["H", "2i", 0.1053, 0.274, 0.7304], ["H", "2i", 0.1271, 0.9434, 0.3826], ["H", "2i", 0.2064, 0.5451, 0.1752], ["H", "2i", 0.2751, 0.5969, 0.4144], ["H", "2i", 0.4351, 0.7776, 0.2903], ["S", "2i", 0.3656, 0.7455, 0.7799], ["O", "2i", 0.178, 0.7244, 0.8984], ["O", "2i", 0.3052, 0.5267, 0.6477], ["O", "2i", 0.3411, 0.9534, 0.6708], ["O", "2i", 0.3618, 0.2338, 0.095]], "relaxed_in": "r²SCAN+U+rVV10 (U = 2.5 eV on Fe)", "starting_structure": "a measured one from the Crystallography Open Database"}, "values": {"conductivity_W_per_m_K": null}, "ground_state": {"method": "r²SCAN+U+rVV10", "program": "dft", "energy_above_hull_meV_per_atom": 88, "magnetic_order": "antiferromagnetic"}, "notes_on_the_results": {"notes": ["Those differ slightly, which adds to the error of any difference between the runs, and can by itself fail a check.", "The conductivity isn't settled, since the calculation gives its phonons a mean width of 38.2% of their frequencies, counting none as over 100%, which is too wide for the method, whose limit is 8%. That width may be the method's error, since the crystal has stiff bonds, with phonons up to 3465 cm⁻¹, and where such bonds swing, as in a molecular ion, this method can overstate four-phonon scattering. Without four-phonon scattering, whose calculated rates are unsure once they are so high, the mean width would be 7.2%. The fitted force constants give no imaginary phonon.", "Much of the heat would pass by tunnelling between modes, which this method overestimates in a crystal of weakly bound layers, chains or molecules. The solution itself came to 1.90 W/(m K), as a mean over directions. That and the figures below may be far off, and count as no values. In our tests, crystals that were too anharmonic mostly came out at 0.4 to 0.9 times their measured conductivities, but CuI at 4 times. The force constants were fitted to the forces in 70 randomly displaced supercells, with Born charges found by perturbation theory with PBEsol+U, on the crystal as relaxed in that, with a U of 3.5 eV on Fe.", "By direction, the solution came to 1.86 W/(m K) along a, 1.76 along b and 1.82 along c, and its principal values are 1.27, 1.83 and 2.58. The lowest lies 38° from b. The lowest isn't settled, since much of it is tunnelling between modes, which this method overestimates across weakly bound layers or chains. The middle principal value, 1.83, may be too high, since 88% of it is tunnelling between modes, which this method overestimates across weakly bound chains or molecules.", "The heat capacity is 3.20 MJ/(m³ K). In displacements as large as classical thermal motion's, the cubic forces are 20% of the harmonic ones. The strongest bonds set that figure, which says little of a loosely held atom. Over all the modes, most of which carry little heat, the phonons' widths are on average 38.2% of their frequencies, and would be 7.2% without four-phonon scattering. Four-phonon collisions make 59% of the scattering of those that carry the heat.", "Half of the heat is carried by phonons below 53 cm⁻¹, and nine tenths below 216, in a spectrum that reaches 3465 and whose widest gap runs from 1673 to 3073. Half is carried by free paths of over 2.5 nm, in modes that hold 0.45% of the heat capacity. Half is carried by phonons that are faster than 2.9 km/s, and half by those that live longer than 0.77 ps. These medians follow whichever modes still carry the heat, so more scattering can raise them.", "By frequency, in steps of 100 cm⁻¹ from zero, the shares of the heat are 80, 9, 3, 2, 1, 0 and 1%, with 4% above 700. By branch, counted from the lowest at each wavevector, the first 6 carry 32, 27, 18, 3, 2 and 1%, and the other 69 together 16%.", "These are the 8 modes with the largest shares of the heat on this mesh of 245 wavevectors, each with its number of equivalent wavevectors, its frequency, speed and lifetime, and their joint share: branch 3 at q = (1/7, 0, 0), ×2, 59 cm⁻¹, 5.8 km/s, 1.2 ps, 4.9%; branch 3 at q = (0, 1/7, 0), ×2, 42 cm⁻¹, 5.0 km/s, 1.7 ps, 4.4%; branch 2 at q = (0, 0, 1/5), ×2, 22 cm⁻¹, 2.1 km/s, 7.2 ps, 4.0%; branch 1 at q = (0, 0, 1/5), ×2, 16 cm⁻¹, 2.8 km/s, 4.1 ps, 3.9%; branch 1 at q = (1/7, −1/7, 0), ×2, 30 cm⁻¹, 2.9 km/s, 4.2 ps, 3.9%; branch 1 at q = (1/7, 0, 0), ×2, 27 cm⁻¹, 2.9 km/s, 3.6 ps, 3.6%; branch 3 at q = (0, 0, 1/5), ×2, 53 cm⁻¹, 4.9 km/s, 0.80 ps, 2.3%; branch 1 at q = (1/7, 0, 1/5), ×2, 42 cm⁻¹, 3.7 km/s, 1.8 ps, 2.2%. The modes nearest Γ also stand for the longer waves that the mesh misses, so their shares, and those of the lowest frequencies, depend on the mesh. The four-phonon rates are sampled at random, so the lifetime and share of a mode that is scattered mostly that way can be far off.", "It would be 31% higher without four-phonon scattering, the same with one isotope of each element, and the same by relaxation times. Tunnelling between modes gives 87% of it, or 1.6 W/(m K), which is left out of the shares of the heat above. Our own correction for the longest sound waves, which phono3py's mesh samples poorly, gives 3% of the conductivity. In grains of 100 nm, whose walls scatter every phonon, it is 1.88 W/(m K), or 99% as much. That includes 1.6 W/(m K) of tunnelling, which was calculated again with the walls' scattering added to the modes' widths. Of the heat in those grains, tunnelling aside, half is carried below 55 cm⁻¹ and nine tenths below 238, and the lowest three branches carry 77%. Tunnelling isn't calculated again for the mean values without four-phonon scattering and with one isotope of each element, but is held at 1.6 W/(m K).", "By the fitted force constants, the lowest optical mode at Γ is 71 cm⁻¹, with 67% of its kinetic energy on O (25% on O4 and 25% on O1), 17% on S and 13% on N; and the lowest mode of the waves that double the cell, at q = (0, 0, 1/2), is 32 cm⁻¹, moving the atoms mostly along b, with 41% of its kinetic energy on O (14% on O4 and 12% on O1), 22% on Fe, 20% on S and 14% on N. Under 40 cm⁻¹ the fit can be off by tens of cm⁻¹, and can hide a weak instability. A mode can be low because its atoms are heavy, so these shares needn't show which atom is held most loosely.", "At 600 K its phonons are strongly damped. Heat then also shifts their frequencies, which is left out, and can change the value by a third or more. The widths and the four-phonon share may be too high, and the conductivity too low, since the crystal has stiff bonds, with phonons up to 3465 cm⁻¹, and where such bonds swing, as in a molecular ion, this method can overstate four-phonon scattering. Hydrogen's zero-point motion is large, and its effect on the force constants is left out. In our test, r²SCAN gave LiH 1.5 times its measured conductivity, and NaH 3 times a pressed pellet's.", "A separate calculation of its harmonic spectrum, by frozen waves, found no imaginary mode at its own wavevectors."]}, "run_times": {"this_property": ["Drawing of randomly displaced supercells: 10 s on 4 vCPUs (AMD EPYC).", "r²SCAN+U+rVV10 single point, 72 runs (spin-polarised): from 45 s (150 atoms, 4 k-points) to 6.9 min (250 atoms, 4 k-points) on 16 vCPUs (AMD EPYC), summing to 2.4 h.", "r²SCAN+U+rVV10 single point, with its SCF unconverged, 2 runs (250 atoms, spin-polarised): 20 min (2 k-points) and 87 min (6 k-points) on 16 vCPUs (AMD EPYC).", "r²SCAN+U+rVV10 single point, 2 runs (250 atoms, spin-polarised): 26 min (2 k-points) and 73 min (6 k-points) on 32 vCPUs.", "PBEsol+U single point, 2 runs (50 atoms, 24 k-points, spin-polarised): 11 to 13 s each on 16 vCPUs (AMD EPYC).", "PBEsol+U search for the lowest filling of the orbitals (50 atoms, 8 k-points, spin-polarised, light settings): 29 s on 4 vCPUs (AMD EPYC).", "PBEsol+U relaxation, 2 runs (50 atoms, spin-polarised): 38 s (96 k-points, 2 steps) and 62 s (24 k-points, 13 steps) on 16 vCPUs (AMD EPYC).", "PBEsol+U single point with band energies, 2 runs (50 atoms, 96 k-points, spin-polarised): 28 s (bands at 29 k-points) and 66 s (bands at 117 k-points) on 16 vCPUs (AMD EPYC).", "PBEsol+U DFPT permittivity and Born charges with their ground state (50 atoms, 24 k-points, further k-points of its own for the field's response, spin-polarised): 2.3 min on 16 vCPUs (AMD EPYC).", "phono3py and FourPhonon, phonon Boltzmann transport with three-phonon scattering and randomly sampled four-phonon processes, after a fit of force constants to given forces (25 atoms, 245 three-phonon q-points): 28 min on 16 vCPUs (AMD EPYC).", "Together these used 130 vCPU-hours."]}}